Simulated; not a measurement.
{"reaction": "ReBr(CO)5 → Re(CO)5 + Br", "what": "Loss of Br from bromopentacarbonylrhenium as a radical, in the gas", "ligands": {"CO": "carbonyl"}, "about": "Each species is calculated as one uncharged molecule in vacuum, in its lowest form found, whatever its form in a real solid, liquid or vapour. Molecules are chosen to fill series, and some have never been made.", "series": ["Loss of X from Re(CO)5X as a radical, in the gas"], "method": {"program": "The DFT code, in Gaussian basis sets, with all electrons and scalar relativity (X2C).", "structures": "Shapes, conformers and spins were searched with the learned potential OrbMol-v2. The lowest few of each spin were then relaxed in PBE0-D3(BJ), which also gave the harmonic vibrations. That used x2c-TZVPPall on C and H, and the energies' basis on other atoms.", "energies": "Single points on those structures, each with a search for lower electronic states, in x2c-TZVPPall (quadruple zeta from K on) with added diffuse functions, and with no counterpoise correction. Open shells are unrestricted, and so is a singlet where that lowers it. Each species has the spin that is lowest in ωB97M-V, which is the main method. ωB97M(2) is a double hybrid. Its second-order term can fail badly for a partly filled d shell, above all in the first row.", "CCSD(T)": "On restricted Hartree–Fock orbitals, in x2c-TZVPPall, plus MP2's change on going to x2c-QZVPPall with added diffuse functions. Hf to Hg instead have cc-pwCVTZ-PP and cc-pwCVQZ-PP, with core potentials. The valence is correlated, with any shells just under it, and the rest is frozen. It isn't extrapolated to a complete basis.", "thermal_terms": "An ideal gas at 1 bar, of rigid rotors with PBE0-D3(BJ)'s unscaled harmonic vibrations. The entropy of modes under about 100 cm⁻¹ is damped by Grimme's formula. Only one conformer counts, so entropies and free energies of floppy molecules are rough. All the methods share these terms, and the spin–orbit shift.", "charges_and_bond_orders": "Intrinsic charges and spin populations come from the DFT code's own form of intrinsic atomic orbitals, and bond orders are Wiberg–Mayer indices in similar orbitals.", "spin_orbit_coupling": "Its shift is that of self-consistent two-component PBE0, in a triple-zeta basis with spin–orbit core potentials on heavy atoms. A light degenerate radical has its first-order lowering instead, and a free F, Cl or Br atom has its hydride's shift plus that lowering (an atom's from the DFT code's built-in PBE atom)."}, "check_against_measurements": "On 30 measured transition metals' bond enthalpies (nearly all to F, Cl or methyl, and none of them to Zr or Hf), ωB97M-V is off by a mean of 18 kJ/mol (4.8%), and passes the marks that were set beforehand. Its changes between like molecules are 23% off, and 47 of the 49 clear ones have the right sign. The other methods' mean errors are PBE0-D3(BJ) 3.7%, r²SCAN-D4 6.2%, ωB97M(2) 5.3%, CCSD(T) 3.8% on 25. CCSD(T)'s leaves out 1 case with a free Cu atom or opposed spins, withheld by a rule made after this check showed that such values can be far off.", "check_of_the_search": "Of 139 random reactions that were searched again, with 2.5 times the effort and other random starts, 0 of 263 species and 2 of 32 saddles came out over 4 kJ/mol lower. The largest fall in a barrier was 41 kJ/mol (13%). The reaction enthalpies moved by a mean of 0.1 kJ/mol (0.04%). That leaves out 1 whose repeat hadn't ended.", "products_less_reactants": {"enthalpy_at_298_K_kJ_per_mol": {"ωB97M-V": 307.9, "PBE0-D3(BJ)": 297.2, "r²SCAN-D4": 295.4, "ωB97M(2)": 325.5, "CCSD(T)": 319.1}, "agreement": "The 5 values agree on its sign. They span 30 kJ/mol, or 10% of ωB97M-V's.", "its_parts_kJ_per_mol": {"ωB97M-V electronic energy": 327.5, "spin–orbit shift": -16.3, "PBE0-D3(BJ) zero-point energy": -4.2, "heating to 298 K": 0.8}, "PBE0-D3(BJ)_entropy_at_298_K_J_per_mol_K": 137, "ωB97M-V_Gibbs_energy_at_1_bar_kJ_per_mol": {"298 K": 267, "500 K": 238, "700 K": 208}, "D3(BJ)_dispersion's_part_of_PBE0's_value_kJ_per_mol": 8.8}, "the_broken_bond_in_PBE0-D3(BJ)": {"ligand": "Br", "distances_Å": {"Re–Br": 2.607}, "bond_order": 0.41, "relaxed_force_constant_N_per_m": 156, "ligand's_intrinsic_charge_e": -0.49, "ligand's_Bader_charge_e": -0.55, "electronic_energy_to_part_the_unrelaxed_fragments_kJ_per_mol": 323, "their_relaxation_afterwards_kJ_per_mol": {"the rest": -7, "the ligand": 0}}, "ceilings_on_the_rate": {"method": "A rough ceiling, as no path was searched: the equilibrium constant, times the rate at which the two products would rejoin if every collision of hard spheres 5 Å across did so, and at most kT/h. A barrier to rejoining, a change of spin or the need to line up makes the real rate lower, perhaps by powers of ten. It's the forward rate alone, in the high-pressure limit, so a small molecule at a reactor's pressure can be far slower, and a surface far faster. The rates aren't checked against measurements, and an error of 10 kJ/mol changes one 8-fold at 300 °C. The methods share their entropies, whose error can be tenfold too, and isn't in the spread.", "200 °C": {"log10_of_the_rate_per_s": {"ωB97M-V": -17.0, "PBE0-D3(BJ)": -15.8, "r²SCAN-D4": -15.6, "ωB97M(2)": -18.9, "CCSD(T)": -18.2}, "spread_across_methods_in_powers_of_ten": 3.3, "in_ωB97M-V": {"set_by": "the products' parting", "ΔH_kJ_per_mol": 307, "log10_of_the_prefactor_of_exp(−ΔH/RT)_per_s": 16.9}}, "300 °C": {"log10_of_the_rate_per_s": {"ωB97M-V": -11.1, "PBE0-D3(BJ)": -10.1, "r²SCAN-D4": -9.9, "ωB97M(2)": -12.7, "CCSD(T)": -12.1}, "spread_across_methods_in_powers_of_ten": 2.7, "in_ωB97M-V": {"set_by": "the products' parting", "ΔH_kJ_per_mol": 307, "log10_of_the_prefactor_of_exp(−ΔH/RT)_per_s": 16.9}}, "400 °C": {"log10_of_the_rate_per_s": {"ωB97M-V": -6.9, "PBE0-D3(BJ)": -6.1, "r²SCAN-D4": -5.9, "ωB97M(2)": -8.2, "CCSD(T)": -7.8}, "spread_across_methods_in_powers_of_ten": 2.3, "in_ωB97M-V": {"set_by": "the products' parting", "ΔH_kJ_per_mol": 307, "log10_of_the_prefactor_of_exp(−ΔH/RT)_per_s": 16.9}}}, "species": [{"species": "ReBr(CO)5", "name": "bromopentacarbonylrhenium", "formula": "C5BrO5Re", "spin": "singlet", "spins_tried": ["singlet", "triplet", "quintet"], "starts_relaxed": {"by the learned potential": 28, "by DFT, until clearly higher": 3}, "in_PBE0-D3(BJ)": {"bonds_to_the_centre": [{"ligand": "Br", "count": 1, "distances_Å": {"Re–Br": 2.607}, "bond_order": 0.41, "relaxed_force_constant_N_per_m": 156, "ligand's_intrinsic_charge_e": -0.49}, {"ligand": "CO", "count": 4, "distances_Å": {"Re–C": 2.002}, "bond_order": 0.79, "relaxed_force_constant_N_per_m": 240, "ligand's_intrinsic_charge_e": 0.03}, {"ligand": "CO", "count": 1, "distances_Å": {"Re–C": 1.926}, "bond_order": 1.05, "relaxed_force_constant_N_per_m": 367, "ligand's_intrinsic_charge_e": -0.08}], "angles_degrees": {"Br–Re–C": [87, 180], "C–Re–C": [90, 93, 174]}, "centre's_charge_e": {"intrinsic": 0.44, "Bader": 1.36}, "dipole_moment_D": 2.75, "highest_filled_level_eV": -7.15, "orbital_gap_eV": 4.6, "zero_point_energy_kJ_per_mol": 115.0, "entropy_at_298_K_J_per_mol_K": 485, "strongest_harmonic_infrared_bands_[cm⁻¹,km/mol]": [[385, 131], [622, 231], [2088, 1051], [2142, 3238], [2246, 37]], "atoms_Å": "Re 0.000 0.000 0.000; Br -1.678 -1.912 -0.571; C 1.298 -0.912 -1.221; O 2.020 -1.440 -1.914; C 1.240 1.413 0.422; O 1.976 2.251 0.672; C -1.428 0.765 1.177; O -2.245 1.184 1.838; C 0.631 -1.144 1.517; O 0.976 -1.802 2.370; C -0.761 0.996 -1.561; O -1.201 1.546 -2.446"}}, {"species": "Re(CO)5", "name": "pentacarbonylrhenium", "formula": "C5O5Re", "spin": "doublet", "⟨S²⟩_in_ωB97M-V": 0.758, "spins_tried": ["doublet", "quartet"], "starts_relaxed": {"by the learned potential": 22, "by DFT, until clearly higher": 4}, "in_PBE0-D3(BJ)": {"bonds_to_the_centre": [{"ligand": "CO", "count": 4, "distances_Å": {"Re–C": 1.99}, "bond_order": 0.85, "relaxed_force_constant_N_per_m": 274, "ligand's_intrinsic_charge_e": -0.09}, {"ligand": "CO", "count": 1, "distances_Å": {"Re–C": 1.908}, "bond_order": 1.09, "relaxed_force_constant_N_per_m": 376, "ligand's_intrinsic_charge_e": -0.08}], "angles_degrees": {"C–Re–C": [89, 95, 169]}, "centre's_charge_e": {"intrinsic": 0.42, "Bader": 1.19}, "centre's_intrinsic_spin_population": 0.33, "dipole_moment_D": 0.62, "highest_filled_level_eV": -5.99, "orbital_gap_eV": 2.3, "zero_point_energy_kJ_per_mol": 110.8, "entropy_at_298_K_J_per_mol_K": 446, "strongest_harmonic_infrared_bands_[cm⁻¹,km/mol]": [[417, 62], [605, 106], [615, 98], [2086, 1033], [2094, 3884]], "atoms_Å": "Re 0.000 0.000 0.000; C -1.432 -1.241 -0.609; O -2.253 -1.944 -0.964; C 1.252 -0.836 -1.302; O 1.965 -1.307 -2.054; C 1.324 1.452 0.314; O 2.078 2.288 0.485; C -1.360 1.047 1.007; O -2.141 1.651 1.574; C 0.545 -1.066 1.486; O 0.871 -1.705 2.376"}}, {"species": "Br", "name": "bromine atom", "formula": "Br", "smiles": "[Br]", "spin": "doublet", "⟨S²⟩_in_ωB97M-V": 0.752}], "run_times": ["search over shapes, conformers and spins, with the learned potential OrbMol-v2, 2 runs (11 to 12 atoms): 60 to 78 s each on 4 vCPUs (AMD EPYC).", "PBE0-D3(BJ) relaxations and vibrations, in the DFT code, 2 runs (11 to 12 atoms): 1,449 to 2,551 s each on 8 vCPUs (AMD EPYC).", "single points in four functionals, with PBE0's charges and bond orders, in the DFT code, 2 runs (11 to 12 atoms): 106 to 275 s each on 8 vCPUs (AMD EPYC).", "PBE0-D3(BJ) relaxations and vibrations, in the DFT code (1 atoms): 7 s on 4 vCPUs (Intel Xeon).", "single points in four functionals, with PBE0's charges and bond orders, in the DFT code (1 atoms): 12 s on 4 vCPUs (Intel Xeon).", "PBE0 single points without and with spin–orbit coupling, in the DFT code, 2 runs (11 to 12 atoms): 29 to 30 s each on 8 vCPUs (AMD EPYC).", "CCSD(T) in a triple-zeta basis, and MP2 in a quadruple-zeta one, in the DFT code, 2 runs (11 to 12 atoms): 28 to 67 s each on one H200.", "PBE0 single points without and with spin–orbit coupling, in the DFT code (2 atoms): 3 s on 4 vCPUs (AMD EPYC).", "CCSD(T) in a triple-zeta basis, and MP2 in a quadruple-zeta one, in the DFT code (1 atoms): 4 s on 4 vCPUs (AMD EPYC).", "PBE0-D3(BJ) single points of the two unrelaxed fragments, in the DFT code (11 atoms): 21 s on 8 vCPUs (AMD EPYC)."]}